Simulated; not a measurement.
{"formula": "LaAg3Al2", "space_group": "P6/mmm", "property": "surface energy and work function", "of": {"face": "(1 1 -2 1)", "terminations": ["Ag, with LaAg2Al2 at 1.19 Å beneath it as cut", "LaAg2Al2, with Ag at 1.19 Å beneath it as cut"]}, "method": {"name": "r²SCAN on a slab", "program": "dft", "known_error": "In our r²SCAN tests, work functions were 0.2 eV too low on average and up to 0.7 (37 faces of 16 crystals), and five elements' mean surface energies within 21% of measurement; compounds' are untested."}, "notes": ["The surface stress is rough: in our test on one face of a metal, it went from 0.8 to 1.9 N/m with the mesh and the thickness.", "The slab's two sides differ, so its energy and stress are their means, and any pair of numbers is in the order of the terminations.", "The slab is bare and stoichiometric. A learned potential (PET-OMat) chose its cut and starting positions, from which r²SCAN relaxed it, with its middle held. A reconstruction may have been missed, and no other thickness was tried.", "The remaining notes are on the crystal's structure and ground state.", "A real form can lie above another if it is made at high pressure or temperature. DFT can also misrank two forms, as r²SCAN puts rutile above anatase, and hcp Co above bcc."], "structure": {"cell": {"a": 5.754, "c": 4.239}, "sites": [["La", "1a", 0, 0, 0], ["Ag", "3g", 0.5, 0, 0.5], ["Al", "2c", "1/3", "2/3", 0]], "relaxed_in": "r²SCAN", "starting_structure": "a calculated one from the Materials Project", "slab": {"atoms": 30, "thickness_A": 11.9, "surface_cell": {"a": 7.15, "b": 7.15, "gamma": 88.4}}}, "values": {"mean_surface_energy_J_per_m2": 1.05, "work_function_eV": [3.7, 3.65], "mean_tensile_surface_stress_averaged_over_directions_N_per_m": 1.3, "outer_atoms_move_out_from_slab_middle_A": [{"Ag": -0.36}, {"La": 0.11, "Ag": -0.03, "Al": -0.03}]}, "ground_state": {"method": "r²SCAN", "program": "dft", "energy_above_hull_meV_per_atom": 85, "magnetic_order": "none"}, "notes_on_the_results": {"notes": ["The cut breaks 15.7 La–Ag (3.57 Å), 11.8 Ag–Al (2.69 Å), 7.8 Ag–Ag (2.88 Å), 7.8 La–Al (3.32 Å) and 2.0 La–La (4.24 Å) bonds per nm², for the two new faces together.", "Another cut of this face gives 1.02 J/m².", "The remaining notes are on the crystal's structure and ground state.", "The crystal lies 85 meV per atom above another structure of this formula, one from the Materials Project in space group Cmmm."]}, "run_times": {"this_property": ["The learned potential PET-OMat, first guess at the structure, which DFT may not use (6 atoms): 10 s on 4 vCPUs (AMD EPYC).", "The learned potential PET-OMat, screening and relaxations of candidate slabs, 3 runs (at most 112 atoms): from 31 s (1 face) to 4.1 min (12 faces) on 16 vCPUs, summing to 5.4 min.", "r²SCAN relaxation in a fixed cell, 7 runs (cell with vacuum): from 20 s (24 atoms, 49 k-points, 6 steps) to 2.8 min (60 atoms, 18 k-points, 5 steps) on 16 vCPUs (AMD EPYC), summing to 8.9 min.", "r²SCAN single point, 10 runs: from 17 s (24 atoms, 100 k-points, cell with vacuum) to 2.2 min (60 atoms, 32 k-points, cell with vacuum) on 16 vCPUs (AMD EPYC), summing to 9.3 min.", "r²SCAN single point, 3 runs (6 atoms): from 17 s (1,600 k-points) to 47 s (1,792 k-points) on 4 vCPUs (AMD EPYC), summing to 1.8 min.", "Together these used 6.4 vCPU-hours.", "These runs were for 7 cuts of its faces together."]}}